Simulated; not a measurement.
{"formula": "SrLaB12", "space_group": "Fm-3m", "property": "Bader charges", "method": {"name": "r²SCAN, with Bader's analysis of the density", "program": "our DFT code", "known_error": "In our tests on over 100 crystals, our DFT code's and VASP's mean charges of an element differed by 0.01 e in the median, and by about 0.3 e at most, in perchlorates, where our DFT code's match a calculation with all the electrons."}, "notes": ["A Bader charge is not an oxidation state: in a salt it's usually smaller, and in an alloy it also counts how the atoms share the space.", "Our own script averages the atoms' charges, and gives any maximum of the density on a bond between two like atoms of a non-metal or metalloid to those atoms.", "Electrons between the atoms, as in an electride, count as an atom's unless the density has a maximum there."], "values": {"mean_charges_e": {"Sr": 1.5, "La": 1.81, "B": -0.28}, "mean_basin_volumes_Å3": {"Sr": 16.5, "La": 19.9, "B": 9.0}}, "structure": {"cell": {"a": 8.333}, "sites": [["Sr", "4a", 0, 0, 0], ["La", "4b", 0.5, 0.5, 0.5], ["B", "48g", 0.1007, 0.25, 0.25]], "relaxed_in": "r²SCAN", "starting_structure": "a calculated one from the Alexandria database"}, "ground_state": {"method": "r²SCAN", "program": "our DFT code", "energy_above_hull_meV_per_atom": 0, "magnetic_order": "none"}, "run_times": {"this_property": ["Our DFT code, r²SCAN single point with Bader charges (14 atoms, 9×9×9 k-mesh): 16 s on 4 vCPUs (AMD EPYC)."]}}